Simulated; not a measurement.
{"formula": "ScMnNiSi2", "space_group": "I-4m2", "property": "orbital make-up of the electronic states", "method": {"name": "r²SCAN, with Löwdin's projections of the states", "program": "our DFT code", "known_error": "In our tests on 61 crystals, our DFT code and VASP agreed within 0.05 eV on a centre and 1 point on a share nine times in ten, but another choice of orbitals often changes a share by 10 to 60% of itself, and typically moves a centre by 0.1 eV, or by 0.3 for an early metal's d and 0.7 for a metal's p."}, "notes": ["Our DFT code projects the states on free atoms' orbitals, made orthogonal by Löwdin's method, and our own script averages over energy, so counts and shares are approximate.", "A shell's centre is the mean energy of the middle 80% of its filled states, over all its element's atoms, and its marks are the means around their 10% and 90% points. Its count includes its share of the bonds, so a formally empty shell has one too.", "Energies are from the Fermi level, and states are counted down to −12 eV, or −17 for Sc 3d and Si 3p. A shell may have gaps between its marks, so its centre is a mean and needn't be a level. Weight in a distant band can pull a mark far out, and the centre too.", "Densities of states are of both spins, and are converged to about 5%, except beside narrow peaks and in dips. Those at the Fermi level are averaged over about 0.1 eV, so beside a steep edge they take in its tail.", "The rest of the states lies in shells that aren't named, such as most elements' outer s, or in no orbital, as between the atoms. Most metals' empty p shells aren't projected on, so their neighbours' counts and shares take in part of that weight.", "The d shell of Sc is wide enough to take in part of the neighbours' states, so its weight in the filled states and at the Fermi level can be too high.", "The remaining notes are on the crystal's structure and ground state.", "r²SCAN can give a metal moments that are too large, or that the real one lacks, and can choose the wrong order."], "caution": "The crystal's structure or ground state is in some doubt; see the notes after the results.", "values": {"filled_shells": {"Sc 3d": {"electrons_per_atom": 1.9, "centre_eV": -2.36, "lower_mark_eV": -6.8, "upper_mark_eV": -0.4}, "Mn 3d": {"electrons_per_atom": 5.8, "centre_eV": -2.9, "lower_mark_eV": -4.8, "upper_mark_eV": -0.9}, "Ni 3d": {"electrons_per_atom": 8.9, "centre_eV": -2.48, "lower_mark_eV": -4.0, "upper_mark_eV": -1.2}, "Si 3p": {"electrons_per_atom": 3.3, "centre_eV": -3.83, "lower_mark_eV": -6.9, "upper_mark_eV": -1.2}}, "states_at_the_fermi_level_per_eV_per_atom": 0.46, "mean_states_per_eV_per_atom_in_ranges_from_the_fermi_level": {"−1.5 to 0 eV": 0.56, "−0.3 to 0 eV": 0.43, "0 to 0.3 eV": 0.54, "0 to 1.5 eV": 0.63}, "shares_at_the_fermi_level_percent": {"Mn 3d": 32, "Ni 3d": 23, "Sc 3d": 19, "Si 3p": 17, "the rest": 9}, "states_at_the_fermi_level_per_eV_per_atom_of_its_element": {"Sc 3d": 0.43, "Mn 3d": 0.73, "Ni 3d": 0.53, "Si 3p": 0.19}}, "structure": {"cell": {"a": 3.793, "c": 10.13}, "sites": [["Sc", "2a", 0, 0, 0], ["Mn", "2c", 0, 0.5, 0.25], ["Ni", "2d", 0, 0.5, 0.75], ["Si", "4e", 0, 0, 0.3863]], "relaxed_in": "r²SCAN", "starting_structure": "a calculated one from the Open Quantum Materials Database"}, "ground_state": {"method": "r²SCAN", "program": "our DFT code", "energy_above_hull_meV_per_atom": 42, "magnetic_order": "antiferromagnetic"}, "notes_on_the_results": {"notes": ["Within 1.5 eV of the Fermi level the density of states, per eV and atom and averaged over about 0.1 eV, is highest (0.91) at the lower end of that range. Within 1.5 eV of the Fermi level it is lowest (0.40) at −0.15 eV.", "The remaining notes are on the crystal's structure and ground state.", "In its magnetic order, a distortion strains the crystal by up to 0.5%, which is averaged out in the structure that is given."]}, "run_times": {"this_property": ["Our DFT code, r²SCAN single point with density of states (20 atoms, 256 k-points, 1,176-point k-mesh for the density of states, spin-polarised): 3.1 min on 16 vCPUs (AMD EPYC)."]}}